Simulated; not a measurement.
{"reaction": "ZrPh4 → ZrPh3 + Ph", "what": "Loss of Ph from tetraphenylzirconium as a radical, in the gas", "ligands": {"Ph": "phenyl"}, "about": "Each species is calculated as one uncharged molecule in vacuum, in its lowest form found, whatever its form in a real solid, liquid or vapour. Molecules are chosen to fill series, and some have never been made.", "series": ["Loss of Ph from MPh4 as a radical, in the gas", "Loss of X from ZrX4 as a radical, in the gas", "Loss of Ph from ZrPhZ3 as a radical, in the gas"], "method": {"program": "The DFT code, in Gaussian basis sets, with all electrons and scalar relativity (X2C).", "structures": "Shapes, conformers and spins were searched with the learned potential OrbMol-v2. The lowest few of each spin were then relaxed in PBE0-D3(BJ), which also gave the harmonic vibrations. That used x2c-TZVPPall on C and H, and the energies' basis on other atoms.", "energies": "Single points on those structures, each with a search for lower electronic states, in x2c-TZVPPall (quadruple zeta from K on) with added diffuse functions, and with no counterpoise correction. Open shells are unrestricted, and so is a singlet where that lowers it. Each species has the spin that is lowest in ωB97M-V, which is the main method. ωB97M(2) is a double hybrid. Its second-order term can fail badly for a partly filled d shell, above all in the first row.", "thermal_terms": "An ideal gas at 1 bar, of rigid rotors with PBE0-D3(BJ)'s unscaled harmonic vibrations. The entropy of modes under about 100 cm⁻¹ is damped by Grimme's formula. Only one conformer counts, so entropies and free energies of floppy molecules are rough. All the methods share these terms, and the spin–orbit shift.", "charges_and_bond_orders": "Intrinsic charges and spin populations come from the DFT code's own form of intrinsic atomic orbitals, and bond orders are Wiberg–Mayer indices in similar orbitals.", "spin_orbit_coupling": "Its shift is that of self-consistent two-component PBE0, in a triple-zeta basis with spin–orbit core potentials on heavy atoms. A light degenerate radical has its first-order lowering instead, and a free F, Cl or Br atom has its hydride's shift plus that lowering (an atom's from the DFT code's built-in PBE atom)."}, "check_against_measurements": "This reaction counts as unchecked, as the check had too few cases like it. On 30 measured transition metals' bond enthalpies (nearly all to F, Cl or methyl, and none of them to Zr or Hf), ωB97M-V is off by a mean of 18 kJ/mol (4.8%), and passes the marks that were set beforehand.", "check_of_the_search": "Of 139 random reactions that were searched again, with 2.5 times the effort and other random starts, 0 of 263 species and 2 of 32 saddles came out over 4 kJ/mol lower. The largest fall in a barrier was 41 kJ/mol (13%). The reaction enthalpies moved by a mean of 0.1 kJ/mol (0.04%). That leaves out 1 whose repeat hadn't ended.", "products_less_reactants": {"enthalpy_at_298_K_kJ_per_mol": {"ωB97M-V": 351.4, "PBE0-D3(BJ)": 344.3, "r²SCAN-D4": 324.5, "ωB97M(2)": 353.5}, "agreement": "The 4 values agree on its sign. They span 29 kJ/mol, or 8% of ωB97M-V's.", "its_parts_kJ_per_mol": {"ωB97M-V electronic energy": 360.4, "spin–orbit shift": 0.0, "PBE0-D3(BJ) zero-point energy": -7.0, "heating to 298 K": -1.9}, "PBE0-D3(BJ)_entropy_at_298_K_J_per_mol_K": 184, "ωB97M-V_Gibbs_energy_at_1_bar_kJ_per_mol": {"298 K": 297, "500 K": 256, "700 K": 216}, "D3(BJ)_dispersion's_part_of_PBE0's_value_kJ_per_mol": 24.8}, "the_broken_bond_in_PBE0-D3(BJ)": {"ligand": "Ph", "distances_Å": {"Zr–C": 2.208}, "bond_order": 0.84, "relaxed_force_constant_N_per_m": 187, "ligand's_intrinsic_charge_e": -0.34, "ligand's_Bader_charge_e": -0.56, "electronic_energy_to_part_the_unrelaxed_fragments_kJ_per_mol": 383, "their_relaxation_afterwards_kJ_per_mol": {"the rest": -14, "the ligand": -16}}, "ceilings_on_the_rate": {"method": "A rough ceiling, as no path was searched: the equilibrium constant, times the rate at which the two products would rejoin if every collision of hard spheres 5 Å across did so, and at most kT/h. A barrier to rejoining, a change of spin or the need to line up makes the real rate lower, perhaps by powers of ten. It's the forward rate alone, in the high-pressure limit, so a small molecule at a reactor's pressure can be far slower, and a surface far faster. The rates aren't checked against measurements, and an error of 10 kJ/mol changes one 8-fold at 300 °C. The methods share their entropies, whose error can be tenfold too, and isn't in the spread.", "200 °C": {"log10_of_the_rate_per_s": {"ωB97M-V": -19.2, "PBE0-D3(BJ)": -18.4, "r²SCAN-D4": -16.2, "ωB97M(2)": -19.4}, "spread_across_methods_in_powers_of_ten": 3.2, "in_ωB97M-V": {"set_by": "the products' parting", "ΔH_kJ_per_mol": 349, "log10_of_the_prefactor_of_exp(−ΔH/RT)_per_s": 19.4}}, "300 °C": {"log10_of_the_rate_per_s": {"ωB97M-V": -12.3, "PBE0-D3(BJ)": -11.7, "r²SCAN-D4": -9.9, "ωB97M(2)": -12.5}, "spread_across_methods_in_powers_of_ten": 2.6, "in_ωB97M-V": {"set_by": "the products' parting", "ΔH_kJ_per_mol": 348, "log10_of_the_prefactor_of_exp(−ΔH/RT)_per_s": 19.4}}, "400 °C": {"log10_of_the_rate_per_s": {"ωB97M-V": -7.5, "PBE0-D3(BJ)": -7.0, "r²SCAN-D4": -5.5, "ωB97M(2)": -7.7}, "spread_across_methods_in_powers_of_ten": 2.3, "in_ωB97M-V": {"set_by": "the products' parting", "ΔH_kJ_per_mol": 347, "log10_of_the_prefactor_of_exp(−ΔH/RT)_per_s": 19.3}}}, "species": [{"species": "ZrPh4", "name": "tetraphenylzirconium", "formula": "C24H20Zr", "spin": "singlet", "starts_relaxed": {"by the learned potential": 32, "by DFT, until clearly higher": 1}, "in_PBE0-D3(BJ)": {"bonds_to_the_centre": [{"ligand": "Ph", "count": 4, "distances_Å": {"Zr–C": 2.208}, "bond_order": 0.84, "relaxed_force_constant_N_per_m": 187, "ligand's_intrinsic_charge_e": -0.34}], "angles_degrees": {"C–Zr–C": [109, 110]}, "centre's_charge_e": {"intrinsic": 1.38, "Bader": 2.23}, "dipole_moment_D": 0.0, "highest_filled_level_eV": -7.13, "orbital_gap_eV": 5.38, "zero_point_energy_kJ_per_mol": 942.3, "entropy_at_298_K_J_per_mol_K": 689, "strongest_harmonic_infrared_bands_[cm⁻¹,km/mol]": [[272, 211], [717, 206], [1092, 143], [1103, 144], [3207, 117]], "atoms_Å": "Zr 0.000 0.000 0.000; C 2.510 1.751 -0.019; C 3.376 2.825 -0.178; C 2.872 4.061 -0.551; C 1.509 4.221 -0.763; C 0.651 3.143 -0.604; C 1.131 1.882 -0.227; H 2.930 0.792 0.282; H 4.440 2.699 -0.010; H 3.542 4.904 -0.676; H 1.118 5.189 -1.055; H -0.411 3.290 -0.776; C -2.560 0.847 -1.447; C -3.875 1.203 -1.715; C -4.824 1.125 -0.708; C -4.459 0.691 0.560; C -3.143 0.338 0.819; C -2.162 0.408 -0.177; H -1.835 0.912 -2.257; H -4.159 1.538 -2.706; H -5.853 1.401 -0.910; H -5.204 0.629 1.345; H -2.878 0.003 1.818; C 1.649 -1.307 -2.498; C 1.938 -2.327 -3.392; C 1.182 -3.493 -3.383; C 0.138 -3.636 -2.482; C -0.145 -2.609 -1.592; C 0.600 -1.423 -1.577; H 2.252 -0.404 -2.523; H 2.753 -2.218 -4.097; H 1.409 -4.290 -4.081; H -0.454 -4.544 -2.475; H -0.976 -2.744 -0.899; C 0.833 -2.175 2.293; C 1.000 -2.583 3.608; C 0.765 -1.691 4.647; C 0.365 -0.393 4.370; C 0.202 0.008 3.050; C 0.430 -0.870 1.982; H 1.023 -2.887 1.496; H 1.313 -3.597 3.827; H 0.896 -2.011 5.674; H 0.184 0.305 5.180; H -0.105 1.036 2.860"}}, {"species": "ZrPh3", "name": "triphenylzirconium", "formula": "C18H15Zr", "spin": "doublet", "⟨S²⟩_in_ωB97M-V": 0.752, "starts_relaxed": {"by the learned potential": 32, "by DFT, until clearly higher": 2}, "in_PBE0-D3(BJ)": {"bonds_to_the_centre": [{"ligand": "Ph", "count": 3, "distances_Å": {"Zr–C": 2.184}, "bond_order": 0.84, "relaxed_force_constant_N_per_m": 163, "ligand's_intrinsic_charge_e": -0.33}], "angles_degrees": {"C–Zr–C": [117]}, "centre's_charge_e": {"intrinsic": 1.0, "Bader": 1.76}, "centre's_intrinsic_spin_population": 1.02, "dipole_moment_D": 0.81, "highest_filled_level_eV": -4.52, "orbital_gap_eV": 2.88, "zero_point_energy_kJ_per_mol": 704.7, "entropy_at_298_K_J_per_mol_K": 585, "strongest_harmonic_infrared_bands_[cm⁻¹,km/mol]": [[287, 138], [716, 139], [1072, 80], [3194, 72], [3208, 85]], "atoms_Å": "Zr 0.000 0.000 0.000; C -1.702 -2.865 0.769; C -1.517 -4.193 1.108; C -0.237 -4.746 1.117; C 0.857 -3.969 0.785; C 0.655 -2.635 0.440; C -0.617 -2.052 0.422; H -2.706 -2.453 0.773; H -2.368 -4.812 1.371; H -0.101 -5.787 1.384; H 1.854 -4.395 0.787; H 1.542 -2.050 0.162; C -1.855 1.194 1.649; C -2.732 1.953 2.420; C -3.242 3.124 1.891; C -2.876 3.532 0.609; C -1.999 2.770 -0.142; C -1.470 1.576 0.360; H -1.482 0.259 2.089; H -3.015 1.631 3.415; H -3.929 3.726 2.473; H -3.281 4.453 0.205; H -1.724 3.107 -1.136; C 1.793 1.603 -1.346; C 2.794 2.263 -2.056; C 3.410 1.608 -3.106; C 3.034 0.308 -3.438; C 2.043 -0.337 -2.720; C 1.393 0.299 -1.656; H 1.310 2.157 -0.531; H 3.081 3.275 -1.795; H 4.188 2.106 -3.672; H 3.525 -0.197 -4.262; H 1.767 -1.351 -2.992"}}, {"species": "Ph", "name": "phenyl radical", "formula": "C6H5", "smiles": "[c]1ccccc1", "spin": "doublet", "⟨S²⟩_in_ωB97M-V": 0.759}], "run_times": ["search over shapes, conformers and spins, with the learned potential OrbMol-v2, 3 runs (11 to 45 atoms): 17 to 356 s each on 4 vCPUs (AMD EPYC).", "PBE0-D3(BJ) relaxations and vibrations, in the DFT code (45 atoms): 976 s on 32 vCPUs (AMD EPYC).", "single points in four functionals, with PBE0's charges and bond orders, in the DFT code (45 atoms): 470 s on 32 vCPUs (AMD EPYC).", "PBE0-D3(BJ) relaxations and vibrations, in the DFT code (34 atoms): 2,304 s on 16 vCPUs (AMD EPYC).", "single points in four functionals, with PBE0's charges and bond orders, in the DFT code (34 atoms): 1,282 s on 16 vCPUs (Intel Xeon).", "PBE0-D3(BJ) relaxations and vibrations, in the DFT code (11 atoms): 28 s on 4 vCPUs (AMD EPYC).", "single points in four functionals, with PBE0's charges and bond orders, in the DFT code (11 atoms): 41 s on 4 vCPUs (AMD EPYC).", "PBE0 single points without and with spin–orbit coupling, in the DFT code, 2 runs (34 to 45 atoms): 77 to 310 s each on 16 vCPUs (AMD EPYC).", "PBE0 single points without and with spin–orbit coupling, in the DFT code (11 atoms): 17 s on 4 vCPUs (AMD EPYC).", "PBE0-D3(BJ) single points of the two unrelaxed fragments, in the DFT code (34 atoms): 42 s on 16 vCPUs (AMD EPYC)."]}